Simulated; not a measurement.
{"material": "amorphous Al₀.₇Ge₀.₃O₁.₆₅ on GaN", "family": "amorphous insulators on GaN and silicon carbide", "design": {"channel": "GaN", "host": "Al", "guest": "Ge", "share": 0.3, "nitrogen": 0}, "what": "one cell of amorphous Al₀.₇Ge₀.₃O₁.₆₅", "formula": "Al32Ge14O76", "method": "Quenched from the melt with the learned potential PET-MAD, which also gave the vibrations, and relaxed with its cell in r²SCAN (our DFT code). The gap with vibrations is from one snapshot, so its difference from the gap at rest is noisy. A gap is at Γ. It passes over one filled level for every 20 anions, and up to as many empty ones that are spread over fewer than ten atoms. Our DFT code is version 0.2.0, and VASP is version 6.6.1, in our patched build r10. PET-MAD gives forces in two ways, as the gradient of its energy and by a quicker direct prediction, which needn't agree with it. This cell was quenched with the gradient, and the glasses in the method's own check against measurements with the direct forces. The optical permittivity is from r²SCAN in VASP.", "check_against_measurements": {"summary": "Barriers for holes were compared with 18 photoemission values from three groups, mostly of simple oxides on GaN. A change of insulator within one group's values was 0.63 eV off, against 1.03 eV for predicting no change, but among the metal oxides alone it was hardly better than predicting no change. Barriers for electrons failed the same check (1.6 eV off, no better than no change), and oxynitrides, the interface's own dipole and the other properties are unchecked.", "properties": {"barrier for holes": {"bar": "missed, with an error in a change of 0.63 eV, where 0.5 was allowed and predicting no change gives 1.03", "least_change_taken_as_resolved": "0.65 eV"}}, "failed": {"barrier for electrons": "an error in a change of 1.63 eV, against a bar of 0.50 and 1.60 for predicting no change"}}, "known_limit": "Against 12 measured cases on GaN and SiC, ten of this method's conduction edges were within about 0.8 eV, as often high as low. MgO's was about 3 eV too low, and that of an oxide of Al and Ti 1.5 eV too high. So a change in the barrier for electrons between insulators was no better than predicting none.", "caveats": ["By our own rule, a cell is partly crystallised if its cations' strongest Bragg peak is over half a perfect crystal's. Glassy ones have 0.15 to 0.4 of it, and some lie between.", "The hybrid's gaps of these glasses can miss those of real films by about 2 eV either way. Silica's is 9.9 eV against a measured 8.9 (Afanas'ev and Stesmans, 2000), and MgO's barriers on GaN are 2.3 eV for holes and 0.1 for electrons, against a measured 1.2 and 2.8 (Supardan and colleagues, 2019)."], "quench_ps": 14.7, "partly_crystallised": false, "density_g_cm3": 3.426, "optical_permittivity_zz": 2.752, "gap_ev": {"r2scan": 3.95, "hse06": 5.118, "dielectric_dependent_pbe0": 7.056, "dielectric_dependent_pbe0_with_vibrations": 6.639}, "cations": {"Al": {"anions_around": 4.531, "median_bond_angstrom": 1.805}, "Ge": {"anions_around": 4.214, "median_bond_angstrom": 1.763}}, "largest_force_left_ev_angstrom": 0.024, "structure_from_learned_potential": {"lattice_angstrom": [[11.457, 0.0, 0.0], [0.0, 11.457, 0.0], [0.0, 0.0, 11.457]], "sites_fractional": [["O", 0.0665, 0.5403, 0.0024], ["O", 0.0252, 0.4791, 0.5292], ["O", 0.8605, 0.6617, 0.631], ["O", 0.404, 0.5619, 0.9814], ["Al", 0.6942, 0.295, 0.3776], ["O", 0.0313, 0.6994, 0.1877], ["Al", 0.2586, 0.0336, 0.8256], ["O", 0.6457, 0.2119, 0.5057], ["Al", 0.0897, 0.8211, 0.0929], ["O", 0.8224, 0.8652, 0.5109], ["O", 0.4204, 0.2421, 0.6259], ["O", 0.913, 0.0997, 0.0877], ["Al", 0.2826, 0.2751, 0.3503], ["O", 0.232, 0.6388, 0.3365], ["Al", 0.2122, 0.0912, 0.1504], ["O", 0.1247, 0.1748, 0.0281], ["Al", 0.6846, 0.9288, 0.8128], ["Al", 0.5235, 0.5861, 0.57], ["Al", 0.2965, 0.7406, 0.6999], ["Al", 0.659, 0.6838, 0.8749], ["Ge", 0.4395, 0.8694, 0.9086], ["O", 0.9027, 0.597, 0.3825], ["Ge", 0.2096, 0.0609, 0.5352], ["Al", 0.9227, 0.5211, 0.9296], ["O", 0.9396, 0.8788, 0.0705], ["Al", 0.0298, 0.212, 0.3039], ["Ge", 0.4505, 0.1087, 0.0159], ["O", 0.9605, 0.0805, 0.3169], ["Al", 0.4208, 0.5789, 0.8236], ["O", 0.8678, 0.5259, 0.088], ["O", 0.4111, 0.8067, 0.3193], ["Al", 0.2426, 0.2585, 0.9831], ["O", 0.6404, 0.6757, 0.5289], ["O", 0.1392, 0.8004, 0.6974], ["O", 0.555, 0.4324, 0.5957], ["O", 0.5455, 0.9653, 0.8633], ["Ge", 0.9008, 0.7014, 0.7762], ["Al", 0.5045, 0.2924, 0.5068], ["O", 0.562, 0.0132, 0.3491], ["O", 0.7097, 0.0382, 0.7087], ["O", 0.4527, 0.5735, 0.1856], ["O", 0.4241, 0.645, 0.6735], ["Ge", 0.3496, 0.8508, 0.1903], ["Al", 0.9695, 0.7301, 0.3252], ["O", 0.6961, 0.7894, 0.7351], ["O", 0.2632, 0.4012, 0.0108], ["O", 0.0629, 0.4754, 0.2693], ["O", 0.4115, 0.201, 0.3869], ["O", 0.7202, 0.8389, 0.9428], ["O", 0.6386, 0.6256, 0.029], ["O", 0.1093, 0.974, 0.1509], ["Al", 0.5306, 0.5125, 0.3096], ["Ge", 0.3861, 0.4469, 0.0935], ["O", 0.8064, 0.2671, 0.672], ["O", 0.3376, 0.0052, 0.219], ["O", 0.5578, 0.3712, 0.375], ["O", 0.8568, 0.0943, 0.5095], ["O", 0.0136, 0.6003, 0.8032], ["O", 0.2366, 0.7834, 0.1232], ["Ge", 0.3254, 0.3032, 0.7264], ["Ge", 0.6454, 0.0468, 0.2315], ["Al", 0.3468, 0.7006, 0.4087], ["Ge", 0.7399, 0.7685, 0.5857], ["O", 0.8097, 0.3841, 0.3991], ["Ge", 0.824, 0.2768, 0.8234], ["O", 0.195, 0.2033, 0.4925], ["Al", 0.2161, 0.4956, 0.315], ["O", 0.4198, 0.4126, 0.7916], ["O", 0.2386, 0.4015, 0.4337], ["O", 0.7839, 0.7345, 0.1804], ["O", 0.0237, 0.303, 0.4247], ["O", 0.3162, 0.9882, 0.4591], ["O", 0.8111, 0.6273, 0.8766], ["O", 0.5004, 0.7267, 0.8882], ["O", 0.043, 0.7334, 0.4712], ["O", 0.107, 0.0052, 0.8756], ["Al", 0.0073, 0.1026, 0.9581], ["Al", 0.4125, 0.046, 0.3589], ["Al", 0.1398, 0.8229, 0.5446], ["Al", 0.952, 0.9817, 0.1955], ["O", 0.3343, 0.1831, 0.0869], ["O", 0.6715, 0.3376, 0.8395], ["O", 0.4562, 0.5873, 0.4287], ["Al", 0.7899, 0.8492, 0.0793], ["Ge", 0.7385, 0.5968, 0.1446], ["O", 0.5199, 0.3726, 0.0813], ["Al", 0.9259, 0.9758, 0.4422], ["O", 0.9428, 0.8769, 0.3177], ["O", 0.3171, 0.4026, 0.237], ["Al", 0.1332, 0.3489, 0.5358], ["O", 0.349, 0.0013, 0.9609], ["O", 0.9254, 0.848, 0.7888], ["O", 0.7619, 0.9645, 0.184], ["Al", 0.0143, 0.5546, 0.1447], ["Ge", 0.9493, 0.4363, 0.3867], ["O", 0.2828, 0.2014, 0.8431], ["Al", 0.5745, 0.4167, 0.7475], ["O", 0.1941, 0.3595, 0.6773], ["O", 0.9405, 0.2989, 0.2088], ["Ge", 0.833, 0.22, 0.1414], ["O", 0.2821, 0.7613, 0.5399], ["O", 0.7203, 0.1889, 0.256], ["O", 0.1052, 0.7713, 0.941], ["O", 0.5598, 0.0598, 0.1072], ["Al", 0.074, 0.8654, 0.8222], ["O", 0.3264, 0.8676, 0.7998], ["O", 0.8981, 0.1497, 0.8627], ["O", 0.083, 0.9645, 0.5086], ["Al", 0.9646, 0.6169, 0.5267], ["O", 0.5894, 0.5583, 0.8015], ["O", 0.4561, 0.8192, 0.0743], ["Al", 0.4891, 0.663, 0.0572], ["Al", 0.6068, 0.3029, 0.9802], ["O", 0.6737, 0.5252, 0.2563], ["O", 0.2314, 0.0488, 0.6806], ["O", 0.2662, 0.6295, 0.8126], ["Ge", 0.7529, 0.1394, 0.6048], ["O", 0.7478, 0.2747, 0.0325], ["O", 0.9115, 0.3874, 0.8696], ["O", 0.1788, 0.1938, 0.2639], ["O", 0.5167, 0.198, 0.9186], ["Al", 0.1395, 0.6272, 0.8952]]}, "structure_after_r2scan": {"lattice_angstrom": [[11.378, 0.094, 0.009], [0.094, 11.675, 0.064], [0.009, 0.064, 11.298]], "sites_fractional": [["O", 0.0693, 0.5422, 0.0023], ["O", 0.0216, 0.4783, 0.5286], ["O", 0.8593, 0.6653, 0.6285], ["O", 0.403, 0.5626, 0.9815], ["Al", 0.6953, 0.2917, 0.3771], ["O", 0.0318, 0.6996, 0.1876], ["Al", 0.256, 0.0367, 0.8279], ["O", 0.6471, 0.2116, 0.5073], ["Al", 0.0907, 0.8212, 0.0946], ["O", 0.8139, 0.8675, 0.5051], ["O", 0.4206, 0.2474, 0.6264], ["O", 0.9116, 0.0968, 0.0852], ["Al", 0.2821, 0.2725, 0.3493], ["O", 0.2326, 0.6305, 0.3355], ["Al", 0.2137, 0.0893, 0.1509], ["O", 0.1273, 0.1731, 0.0276], ["Al", 0.6855, 0.9274, 0.8153], ["Al", 0.526, 0.5868, 0.5693], ["Al", 0.2955, 0.7423, 0.6973], ["Al", 0.6584, 0.685, 0.8763], ["Ge", 0.4377, 0.8673, 0.909], ["O", 0.8968, 0.5953, 0.3786], ["Ge", 0.2061, 0.0577, 0.5352], ["Al", 0.9247, 0.5252, 0.9281], ["O", 0.9411, 0.8793, 0.0719], ["Al", 0.0297, 0.2107, 0.3068], ["Ge", 0.4525, 0.1055, 0.0125], ["O", 0.9609, 0.0814, 0.3165], ["Al", 0.4209, 0.5811, 0.8226], ["O", 0.8691, 0.5309, 0.09], ["O", 0.4132, 0.7991, 0.3202], ["Al", 0.2445, 0.2575, 0.985], ["O", 0.6386, 0.6785, 0.5261], ["O", 0.137, 0.8014, 0.695], ["O", 0.5588, 0.4355, 0.5946], ["O", 0.5432, 0.962, 0.8625], ["Ge", 0.9004, 0.7058, 0.7744], ["Al", 0.5059, 0.2936, 0.5067], ["O", 0.5632, 0.0122, 0.3532], ["O", 0.7131, 0.0413, 0.7171], ["O", 0.4517, 0.5686, 0.1861], ["O", 0.4259, 0.6478, 0.6718], ["Ge", 0.3505, 0.8521, 0.1933], ["Al", 0.9449, 0.7327, 0.314], ["O", 0.6945, 0.7913, 0.7352], ["O", 0.2666, 0.3979, 0.0057], ["O", 0.062, 0.4731, 0.2692], ["O", 0.4131, 0.2005, 0.3864], ["O", 0.7211, 0.8393, 0.9472], ["O", 0.6406, 0.6353, 0.0365], ["O", 0.1116, 0.9746, 0.1494], ["Al", 0.5311, 0.5102, 0.3109], ["Ge", 0.3864, 0.4457, 0.0918], ["O", 0.8087, 0.2674, 0.6693], ["O", 0.3388, 0.0033, 0.2221], ["O", 0.5581, 0.3688, 0.3722], ["O", 0.8595, 0.091, 0.514], ["O", 0.0142, 0.605, 0.8017], ["O", 0.2381, 0.7849, 0.127], ["Ge", 0.3264, 0.3073, 0.7291], ["Ge", 0.6461, 0.0461, 0.2333], ["Al", 0.345, 0.6943, 0.4066], ["Ge", 0.7364, 0.7702, 0.5829], ["O", 0.8078, 0.3826, 0.3924], ["Ge", 0.8273, 0.2834, 0.8221], ["O", 0.1917, 0.1994, 0.4942], ["Al", 0.216, 0.4909, 0.3162], ["O", 0.4202, 0.4161, 0.7913], ["O", 0.2377, 0.3951, 0.4348], ["O", 0.7962, 0.7344, 0.1925], ["O", 0.021, 0.3029, 0.4261], ["O", 0.3198, 0.9895, 0.4633], ["O", 0.8117, 0.6323, 0.8773], ["O", 0.5, 0.7261, 0.8896], ["O", 0.0341, 0.7335, 0.4659], ["O", 0.1055, 0.0033, 0.8778], ["Al", 0.0102, 0.1035, 0.958], ["Al", 0.4138, 0.0489, 0.3618], ["Al", 0.1333, 0.8184, 0.5387], ["Al", 0.9547, 0.9832, 0.1948], ["O", 0.3376, 0.1798, 0.0879], ["O", 0.6712, 0.3376, 0.8375], ["O", 0.4559, 0.5835, 0.4292], ["Al", 0.7921, 0.8496, 0.0842], ["Ge", 0.7417, 0.6017, 0.1516], ["O", 0.5211, 0.3714, 0.0794], ["Al", 0.9255, 0.9756, 0.4411], ["O", 0.943, 0.8801, 0.3161], ["O", 0.3154, 0.399, 0.2349], ["Al", 0.131, 0.3445, 0.5377], ["O", 0.3483, 0.0018, 0.9607], ["O", 0.9241, 0.8494, 0.788], ["O", 0.7626, 0.9627, 0.187], ["Al", 0.0167, 0.5581, 0.1461], ["Ge", 0.947, 0.4359, 0.3863], ["O", 0.2847, 0.2015, 0.8429], ["Al", 0.5759, 0.4212, 0.748], ["O", 0.1917, 0.3593, 0.68], ["O", 0.9429, 0.2943, 0.205], ["Ge", 0.8346, 0.2169, 0.1408], ["O", 0.2777, 0.7585, 0.5352], ["O", 0.7199, 0.1858, 0.256], ["O", 0.1059, 0.7718, 0.941], ["O", 0.5604, 0.0537, 0.1068], ["Al", 0.0739, 0.8671, 0.8215], ["O", 0.3246, 0.8651, 0.7997], ["O", 0.9079, 0.1614, 0.8606], ["O", 0.0827, 0.9612, 0.5048], ["Al", 0.9629, 0.6159, 0.5217], ["O", 0.5911, 0.5591, 0.8041], ["O", 0.4555, 0.818, 0.0749], ["Al", 0.4861, 0.6621, 0.0592], ["Al", 0.6073, 0.2996, 0.9788], ["O", 0.6743, 0.5334, 0.2639], ["O", 0.2249, 0.0461, 0.6827], ["O", 0.266, 0.6316, 0.8102], ["Ge", 0.7556, 0.1394, 0.6095], ["O", 0.75, 0.274, 0.0305], ["O", 0.9087, 0.3971, 0.8634], ["O", 0.1793, 0.1917, 0.2641], ["O", 0.5207, 0.1953, 0.9168], ["Al", 0.1397, 0.6305, 0.8945]]}, "run_times": ["r²SCAN and HSE06 on the channel's crystal in our DFT code (4 atoms): 11 s on 16 vCPUs (Intel Xeon).", "melt and quench of the insulator on the channel with PET-MAD, 10 runs (299 atoms): 1,350 to 2,890 s each on 16 vCPUs (AMD EPYC).", "r²SCAN relaxation of the stack in our DFT code, 10 runs (389 atoms): 254 to 959 s each on 16 vCPUs (AMD EPYC, Intel Xeon).", "melt, quench and vibrations of the glass with PET-MAD, on its energy's gradient, 6 runs (122 atoms): 2,805 to 4,140 s each on 4 vCPUs (AMD EPYC, Intel Xeon).", "r²SCAN relaxation of the glass in our DFT code, 6 runs (122 atoms): 153 to 290 s each on 16 vCPUs (AMD EPYC, Intel Xeon).", "levels of the glass in our DFT code, once with HSE06 and twice with dielectric-dependent PBE0, 6 runs (122 atoms): 245 to 768 s each on 16 vCPUs (AMD EPYC, Intel Xeon)."]}